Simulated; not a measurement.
{"formula": "PbCdNiF6", "space_group": "P-31c", "property": "band gap", "method": {"name": "HSE06, without phonons or spin–orbit coupling, but for the values that name the coupling", "program": "dft", "known_error": "In our tests on 44 magnetic insulators of 3d metals, HSE06 missed the measured gap, mostly an edge of absorption, by 0.7 eV on average, and was usually too wide."}, "notes": ["Whether the gap is direct is judged in the zone of the magnetic cell, which is twice as large as the crystal's primitive cell and folds its bands.", "Excitations within a partly filled d shell can absorb light far below this gap.", "That is with the moments along c, and is only an estimate, since a magnet's band edges may be other states in the two methods.", "The remaining notes are on the crystal's structure and ground state.", "r²SCAN+U can choose the wrong magnetic order, or give one to a crystal that really has none."], "caution": "The crystal's structure or ground state is in some doubt; see the notes after the results.", "values": {"band_gap_eV": 5.29, "gap_type": "indirect", "least_direct_gap_eV": 5.45, "band_gap_with_spin_orbit_eV": 5.06, "sizes_of_the_largest_moments_within_atomic_spheres_μB": {"Ni": 1.76}}, "structure": {"cell": {"a": 5.589, "c": 10.257}, "sites": [["Pb", "2b", 0, 0, 0], ["Cd", "2c", "1/3", "2/3", 0.25], ["Ni", "2d", "2/3", "1/3", 0.25], ["F", "12i", 0.0293, 0.3731, 0.6405]], "relaxed_in": "r²SCAN+U (U = 2.4 eV on Ni)", "starting_structure": "a calculated one from the Alexandria database"}, "ground_state": {"method": "r²SCAN+U", "program": "dft", "energy_above_hull_meV_per_atom": 45, "band_gap_eV": 4.32, "band_gap_with_spin_orbit_eV": 4.09, "magnetic_order": "antiferromagnetic"}, "notes_on_the_results": {"notes": ["The gap with spin–orbit coupling is HSE06's, less the 0.23 eV that the coupling takes from the gap in r²SCAN+U on this structure.", "The remaining notes are on the crystal's structure and ground state.", "The ground state's band edges weren't searched for again with spin–orbit coupling, so its gap with that may be too wide."]}, "run_times": {"this_property": ["HSE06 single point with band energies (36 atoms, 12 k-points, bands at 9 k-points, spin-polarised): 2.1 min on 32 vCPUs (Intel Xeon)."]}}